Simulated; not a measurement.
{"formula": "Ba2Mg(BO3)2", "space_group": "R-3m", "property": "point defect", "of": {"defect": "N on O's site"}, "method": {"name": "r²SCAN supercell at one k-point, searched from several starting structures in PBEsol, relaxed in VASP, given its energies by single points in our DFT code, corrected for its size, and set against HSE06's band edges", "program": "VASP 6.6.1 for the supercells' structures, with our DFT code for their energies, our DFT code for the band edges and the permittivity, and pydefect 0.10.1 for the correction", "known_error": "Twenty-four acceptors' levels were 0.26 eV from measured ones on average, and mostly too deep; formation energies were 0.5 eV off for Schottky and Frenkel pairs, nearly all in halides, and a like calculation of neutral oxygen vacancies was 0.8 eV off. All those tests but the oxygen vacancies' had VASP's energies for the supercells, and not our DFT code's. The cells weren't relaxed again in our DFT code, which would usually change the energies only slightly. A capture's relaxation and emission peak are more sensitive to that."}, "notes": ["Charges from +1 to −1 were calculated, in a supercell of 66 atoms whose images lie 9.9 Å apart. There, at one mean-value k-point, away from Γ, VASP relaxed ten defect structures with PBEsol, and then, with r²SCAN, the best at each charge that the defect held. A relaxation stops, often at its first step in the second functional, once it is predicted to gain under 4 meV more in the first or 8 meV in the second, and that gain is counted. One that runs out of steps may have up to 50 meV left. The size correction (after Kumagai and Oba) uses a static permittivity of 10.7 to 12.5 by axis.", "Each charge's spin was chosen at a k-point that splits degenerate levels, and in PBEsol unless another came close there, so a higher one may be the true one. Only the nearest neighbours are listed, so longer bonds may be left out. HSE06 often makes so wide a gap too narrow, by a few tenths of an eV or, in the widest, by over 2 eV, so levels may lie further from one edge or both than is given, and one just inside the true gap may be missed. The edges' error also passes into the formation energies of charged states, and of those with a shallow or localised carrier.", "The remaining notes are on the crystal's structure and ground state.", "The gap in r²SCAN is typically 20 to 30% too narrow, by our tests."], "caution": "Some of these results are doubtful; see the notes after them.", "structure": {"cell": {"a": 5.352, "c": 16.563}, "sites": [["Ba", "6c", 0, 0, 0.2238], ["Mg", "3a", 0, 0, 0], ["B", "6c", 0, 0, 0.4101], ["O", "18h", 0.1495, 0.8505, 0.5908]], "relaxed_in": "r²SCAN", "starting_structure": "a measured one from the Crystallography Open Database"}, "values": {"host_band_gap_eV": 6.61, "stable_charges": [1, 0, -1], "transition_levels": [{"charges": "+1/0", "above_valence_band_eV": null, "below_conduction_band_eV": null}, {"charges": "0/-1", "above_valence_band_eV": 2.79, "below_conduction_band_eV": 3.82}], "formation_energy_with_fermi_level_at_valence_band_top_eV": {"+1": null, "0": 2.21, "-1": 5.0}, "formation_energy_with_fermi_level_in_mid_gap_eV": 1.69, "growth_for_these_energies": {"favours_the_defect": "most", "chemical_potentials_from_elements_at_0_K_eV": {"N": -1.03, "O": -3.88}, "in_equilibrium_with": ["N₂ gas at 1000 K and 1 bar", "solid MgO from the Materials Project", "solid Ba₃(BO₃)₂ from our own calculations", "solid BN from the Materials Project"]}, "unpaired_electrons": {"+1": null, "0": 1, "-1": 0}, "capture_of_a_carrier": {"charge_before": 0, "captures": "electron", "zero_phonon_line_eV": 3.82, "relaxation_energy_eV": 1.02, "mean_phonon_energy_meV": 84, "huang_rhys_factor": 12.1, "classical_barrier_to_nonradiative_capture_eV": 1.92, "emission_peak_if_radiative_eV": 2.8, "emission_width_at_300_K_eV": 0.72}}, "ground_state": {"method": "r²SCAN", "program": "our DFT code", "energy_above_hull_meV_per_atom": 0, "magnetic_order": "none"}, "notes_on_the_results": {"notes": ["Aligned by the mean electrostatic potential, HSE06's valence-band top lies 0.86 eV below r²SCAN's, and its conduction-band bottom 0.24 eV above r²SCAN's, whose gap is 5.50 eV with the supercell's settings. Unless it is said below, a deep level stays put while those edges move, so its depth changes by that edge's shift.", "The formation energies and levels are from single points in our DFT code with r²SCAN, at the same k-point, on the structures that VASP relaxed: the perfect cell's and the defect's at charges of +1, 0 and −1. The elements' energies are our DFT code's too, as the chemical potentials are. The structures, the spins, the orbitals that decide which states count and the relaxation that follows a capture are VASP's. So are r²SCAN's own gap and band edges above, and the energy by which the perfect crystal traps a carrier, which therefore compares only roughly with the energies here.", "At a charge of −1, it has 1 B at 1.40 Å and 1 Mg at 2.06 Å, where O had 1 B at 1.39 Å and 1 Mg at 2.12 Å. At a charge of 0, with one unpaired electron and 74% of the atoms' spin on one N, it has 1 B at 1.43 Å and 1 Mg at 2.16 Å, where O had 1 B at 1.39 Å and 1 Mg at 2.12 Å. At a charge of +1, with two unpaired electrons and 68% of the atoms' spin on one N, it has 1 B at 1.49 Å and 1 Mg at 2.20 Å, where O had 1 B at 1.39 Å and 1 Mg at 2.12 Å.", "At a charge of 0 the defect can capture an electron from the conduction-band bottom, which frees 3.82 eV. The atoms then move, by 2.7 amu^½ Å in mass-weighted distance, and give 1.02 eV to phonons, so the emission peaks at 2.80 eV. Of that relaxation, 0.45 eV is the correction for the cell's size, mostly for the ions' polarisation beyond it. The motion and its forces are only those within the cell. By the forces that set off that motion, the phonons' mean energy is 84 meV, and so the Huang–Rhys factor is 12. That makes the band 0.69 eV wide at half its height in the cold, and 0.72 eV at 300 K. The two states' parabolas cross 1.9 eV up, which is the classical barrier to capture without light. Any error in HSE06's gap passes into these energies. Stiff modes rule the phonons' mean energy, so the Huang–Rhys factor is a lower bound. The electron is taken from its band's edge, though by this method it first traps itself in this crystal, by 0.84 eV, which would lower the zero-phonon line by as much. In our tests in GaN, this method's emission peaks were 0.15 to 0.9 eV too low.", "N₂ and O₂ are taken as no richer than at 1000 K and 1 bar, and all else is at 0 K. With the Fermi level less than 1.61 eV below the conduction-band bottom its energy is below zero, so it would form until it had pushed the Fermi level back.", "With two or more holes, this defect may have a lower structure than the search found, since the atoms around it can then bond or move in more ways than were tried. So the values that this is likeliest to change aren't given, and the others are for the structures that were found."]}, "run_times": {"this_property": ["Our DFT code, r²SCAN single point (11 atoms, 108 k-points): 3 s on 4 vCPUs (AMD EPYC 9R45).", "Our DFT code, HSE06 single point with band energies (11 atoms, 50 k-points, bands at 1 k-point): 16 s on 16 vCPUs (AMD EPYC).", "Our DFT code, r²SCAN single point with band energies (11 atoms, 196 k-points, bands at 4 k-points): 7 s on 4 vCPUs (AMD EPYC).", "Our DFT code, r²SCAN DFPT Γ-point phonons, permittivity and Born charges with their ground state (11 atoms, 108 k-points, further k-points of its own for the field's response): 48 s on 4 vCPUs (Intel Xeon 6975P-C).", "pydefect, finite-size charge corrections, 11 runs: 2 to 3 s each on 4 vCPUs, summing to 26 s.", "Our DFT code, r²SCAN single point, 4 runs (66 atoms, 1 k-point): from 15 s to 38 s (spin-polarised) on 4 vCPUs, summing to 1.8 min.", "Its runs, timed or not, include those on the perfect crystal, and any on an element, but not those behind its hull of competing phases."]}}